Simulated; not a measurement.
{"film": "amorphous InGaZnO₄ (cooled at 3 K/ps)", "defect": "an oxygen vacancy", "method": "Plane-wave PAW DFT in VASP 6.6.1, with the potentials In_d, Ga_d_GW, Zn, O and H, at 450 eV, in a periodic amorphous cell of about 72 metal atoms, made self-consistent at the one k-point (¼, ¼, ¼). Each run begins with a rough one in PBEsol, which in a charged cell gives a BRMIX warning, as it starts from neutral atoms. Every run is a single point at a structure that r²SCAN relaxed in our DFT code, in a cell that a learned potential had quenched. A defect's structure is a minimum from a search about one site. It needn't be the lowest there, nor its charge the stable one. The cell has one defect for about 100 O, and a uniform background cancels any charge. Its O are matched to the perfect film's by the least movement, which also names any vacant site, and a distance from the defect is from the nearest of that site and its H. The O K edge is the absorption of X-rays by one O's 1s electron, in the dipole approximation, as the mean of three polarisations. The cell is made self-consistent, without spin, with a whole 1s electron or half of one taken from that O and from the cell, in the meta-GGA r²SCAN or LAK. With that density held, the empty levels are found at four special k-points. A line's energy is its level, plus the cost in total energy of the whole hole in the same functional, plus one constant for each method, which puts crystalline ZnO's highest peak at 537.6 eV, the median of seven published spectra, which span 1.1 eV. Lines are Gaussians, 1 eV wide at half height, and there are no vibrations or excitations of a second electron. Everything is for 528 to 548 eV. The edge is where the cross-section first reaches 0.25 Mb, the mean energy is weighted by it, and a peak is a maximum that stands out by 3% of the highest. An initial-state shift is the depth of r²SCAN's 1s level with no hole, less the mean in the perfect cell. For that, the levels of the half of the atoms that lie furthest from the defect are aligned with the perfect cell's. The O is the hydroxyl's, or at a vacancy the one within 4 Å whose level the vacancy changes most, up or down. It's compared with the O at the same site of the perfect film. A film's spectrum would be the mean over all its O. In, Ga and Zn count as bonded to O within 2.65, 2.35 and 2.5 Å, and to H within 2.45, 2.2 and 2.25, and H to O within 1.3.", "film's_making": "The film is modelled by 8 cubic, periodic and stoichiometric cells of 168 atoms, with no surface and no hydrogen of their own. A learned potential cooled each from a melt, at 3 K/ps from 1,900 to 700 K, at no pressure. r²SCAN relaxed the cells to zero pressure, though a cube keeps a shear stress of about 1 GPa, and aged them: it put a vacancy (neutral, and +2) or a proton at each O, or a hydride beside each metal atom, relaxed, undid that and relaxed again, and kept any form that was over 0.04 eV lower with no O–O or metal–metal bond. A wider search can still find lower ones. A sputtered or ALD film isn't made so, and its structure may differ.", "known_errors": "At three sites in r²SCAN with a whole hole, a 3×3×3 mesh in place of the four k-points changed the cross-section by 1% on average, and moved the edge and peaks by at most 0.1 eV, though a faint peak can come or go. No larger cell was tried, and no second code has repeated a spectrum.", "lab_check": "Six measured peaks of crystalline β-Ga₂O₃, In₂O₃ and Mg(OH)₂ were compared with our nearest ones. On the scale that we had fixed beforehand, from the highest peaks of ZnO and MgO, r²SCAN's with a whole hole were 1.0 eV off on average, or 30% of the peaks' spacing, which misses our bar of 15%. That matched different peaks of MgO, so after seeing the spectra we set the scale here on ZnO alone. On it the miss is 0.5 eV (15%) with a whole hole in either functional, which is no fresh test. Half a hole does as well on the oxides, but gives no separate first peak in the hydroxide. The heights weren't checked, and we found no measured spectrum of a film like these or of a defect.", "series": "O K edges: oxygen vacancies in amorphous InGaZnO₄ (cooled at 3 K/ps)", "cell": {"name": "cell 8, site 120", "atoms_with_no_defect": "In24 Ga24 Zn24 O96", "side_Å": 12.8, "film's_density_g/cm³": 5.88}, "charge": "0", "metals_about_the_vacant_site_in_the_perfect_film": "InGaZn2", "atoms_within_4_Å_of_the_defect_or_described_below,_by_their_numbers_in_this_cell,_xyz_in_Å": "the vacant site: 0.00 0.00 0.00; Ga 31: 0.41 -1.26 -0.59; Zn 57: 0.09 1.25 -0.81; In 13: 1.00 0.56 1.82; O 92: -1.16 -2.05 0.20; Zn 59: -1.98 -0.68 1.35; O 104: 1.55 2.07 0.33; O 79: -1.13 0.84 2.22; O 76: -1.39 2.35 -0.12; O 111: -0.32 -1.79 -2.27; O 75: 0.52 1.32 -2.70; O 81: 1.79 -2.48 -0.35; O 97: 2.87 -0.22 1.15; O 147: 1.12 -1.35 2.90; Zn 62: 3.45 1.05 -0.22; In 3: -0.48 -0.35 -3.69; O 127: -3.74 -0.51 0.49; In 22: -2.17 -2.61 -1.76; In 4: -1.94 3.00 1.73", "O": "atom 79", "is": "the most changed O within 4 Å", "neighbours_(and_how_many_O_each_metal_has)": "Ga at 1.90 Å (4 O), Zn at 1.95 Å (4 O), In at 2.18 Å (5 O), In at 2.36 Å (6 O)", "from_the_defect_Å": 2.63, "in_the_perfect_film": "Ga at 1.87 Å (4 O), Zn at 1.99 Å (5 O), In at 2.22 Å (6 O), In at 2.29 Å (6 O)", "moved_from_there_Å": 0.09, "initial-state_shift_in_r²SCAN_eV": 0.44, "of_which_the_change_from_the_perfect_film_eV": 0.36, "absorption_in_the_perfect_film": {"cross-section_in_Mb_at_every_0.5_eV_from_528_eV": {"r²SCAN, whole hole": "0.00 0.00 0.00 0.00 0.00 0.00 0.01 0.04 0.10 0.23 0.48 0.81 0.99 1.06 1.00 0.92 0.96 1.01 1.05 1.05 0.95 0.71 0.52 0.45 0.47 0.49 0.46 0.41 0.38 0.35 0.33 0.33 0.32 0.32 0.34 0.36 0.36 0.40 0.44 0.41 0.35", "r²SCAN, half a hole": "0.00 0.00 0.00 0.00 0.00 0.01 0.03 0.07 0.14 0.25 0.47 0.65 0.79 0.92 0.98 0.96 0.98 1.12 1.23 1.34 1.31 1.02 0.76 0.66 0.65 0.63 0.58 0.54 0.50 0.45 0.42 0.40 0.39 0.39 0.40 0.40 0.44 0.49 0.49 0.43 0.38", "LAK, whole hole": "0.00 0.00 0.00 0.00 0.00 0.00 0.01 0.04 0.11 0.24 0.49 0.80 0.97 1.04 0.99 0.92 0.95 1.00 1.01 0.99 0.88 0.67 0.50 0.43 0.44 0.46 0.45 0.40 0.37 0.35 0.33 0.33 0.32 0.31 0.33 0.35 0.35 0.39 0.42 0.40 0.35"}, "peaks_in_eV_(and_Mb)": {"r²SCAN, whole hole": "534.5 (1.06), 537.2 (1.05), 540.4 (0.49), 547.0 (0.44)", "r²SCAN, half a hole": "537.7 (1.36), 546.7 (0.50)", "LAK, whole hole": "534.5 (1.04), 537.0 (1.01), 540.6 (0.46), 547.0 (0.42)"}, "edge_eV": {"r²SCAN, whole hole": 532.57, "r²SCAN, half a hole": 532.48, "LAK, whole hole": 532.53}, "mean_energy_eV": {"r²SCAN, whole hole": 538.65, "r²SCAN, half a hole": 538.96, "LAK, whole hole": 538.62}}, "absorption_with_the_defect": {"cross-section_in_Mb_at_every_0.5_eV_from_528_eV": {"r²SCAN, whole hole": "0.00 0.00 0.00 0.00 0.00 0.00 0.01 0.04 0.16 0.37 0.61 0.80 0.94 0.97 0.88 0.83 0.97 1.05 1.04 1.04 1.05 0.86 0.58 0.42 0.38 0.37 0.34 0.34 0.34 0.33 0.31 0.32 0.32 0.30 0.29 0.29 0.31 0.36 0.42 0.45 0.43", "r²SCAN, half a hole": "0.00 0.00 0.00 0.00 0.00 0.01 0.03 0.10 0.24 0.45 0.61 0.67 0.75 0.83 0.83 0.94 1.05 1.12 1.18 1.35 1.48 1.20 0.83 0.64 0.56 0.49 0.46 0.45 0.44 0.41 0.39 0.39 0.37 0.35 0.33 0.33 0.37 0.43 0.48 0.48 0.43", "LAK, whole hole": "0.00 0.00 0.00 0.00 0.00 0.00 0.01 0.05 0.17 0.39 0.62 0.80 0.92 0.93 0.86 0.84 0.99 1.02 0.99 1.00 1.00 0.82 0.55 0.40 0.36 0.34 0.32 0.33 0.33 0.33 0.32 0.32 0.31 0.29 0.28 0.29 0.31 0.36 0.41 0.44 0.41"}, "peaks_in_eV_(and_Mb)": {"r²SCAN, whole hole": "534.4 (0.98), 537.8 (1.06)", "r²SCAN, half a hole": "537.9 (1.48), 547.3 (0.49)", "LAK, whole hole": "534.3 (0.94), 536.3 (1.03)"}, "edge_eV": {"r²SCAN, whole hole": 532.24, "r²SCAN, half a hole": 532.03, "LAK, whole hole": 532.2}, "mean_energy_eV": {"r²SCAN, whole hole": 538.47, "r²SCAN, half a hole": 538.71, "LAK, whole hole": 538.45}}, "change_from_the_perfect_film_eV": {"edge": {"r²SCAN, whole hole": -0.33, "r²SCAN, half a hole": -0.46, "LAK, whole hole": -0.33}, "mean energy": {"r²SCAN, whole hole": -0.18, "r²SCAN, half a hole": -0.24, "LAK, whole hole": -0.17}}, "run_times": ["r²SCAN ground state, with core levels and field gradients, in VASP, 2 runs (167 to 168 atoms): 678 to 799 s each on 16 vCPUs (AMD EPYC).", "r²SCAN single point with a core hole, and its absorption at that density, in VASP, 2 runs (167 to 168 atoms): 1,962 to 2,291 s each on 16 vCPUs (AMD EPYC, Intel Xeon).", "r²SCAN single point with half a core hole, and its absorption at that density, in VASP, 2 runs (167 to 168 atoms): 2,228 to 2,266 s each on 16 vCPUs (Intel Xeon).", "LAK single point with a core hole, and its absorption at that density, in VASP, 2 runs (167 to 168 atoms): 2,421 to 3,560 s each on 16 vCPUs (AMD EPYC, Intel Xeon).", "LAK ground state, with core levels and field gradients, in VASP, 2 runs (167 to 168 atoms): 647 to 767 s each on 16 vCPUs (AMD EPYC, Intel Xeon)."]}